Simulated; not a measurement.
{"series": "on bare Ge(100), with buckled dimers (p(2×2)): M(NMe₂)₄ dissociates at its bond to NMe₂", "what_changes": "the central atom M", "about": "These values are gathered from the members' own records, and the series may have further members that aren't given here. A pair of members is compared in the methods that have both. The methods disagree on it if two put it in opposite orders, each by more than any stated margin, and it's otherwise too close to tell if one is within that margin. Signs are counted likewise. A percentage is null where the mean size is within the margin. Agreement between methods doesn't show that they're right.", "quantities": [{"quantity": "the barrier from the lowest earlier minimum on the surface to the saddle, in eV", "methods_and_checks": ["Plane-wave PAW DFT on slabs in the DFT code, with no zero-point terms. A learned potential proposed the structures, r²SCAN+rVV10 converged them, and any other method is a single point on those. This sort of step missed our check against measurements. Against 2 measured activation energies of water's and methanol's sticking on Si(001), with zero-point terms added, r²SCAN+rVV10 was off by 0.45 eV on average (123% of their mean size), and too low in each. On the same structures the error was 0.27 eV (74%) in HSE06-D3(BJ), 0.33 eV (92%) in rev-vdW-DF2, 0.15 eV (40%) in RPBE. An apparent activation energy of sticking is only a rough measure of the saddle's energy from the gas. No precursor was checked. RPBE has no dispersion term, so can put a state that dispersion binds, as it does a large adsorbed molecule, far too high. The methods' agreement is therefore also counted without it."], "members": [{"member": "Hf", "r²SCAN+rVV10": 0.45, "HSE06-D3(BJ)": 0.36, "rev-vdW-DF2": 0.46, "RPBE": 0.53}, {"member": "Sn", "note": "A path with no barrier was found."}, {"member": "Ti", "r²SCAN+rVV10": 0.25, "HSE06-D3(BJ)": 0.21, "rev-vdW-DF2": 0.27, "RPBE": 0.34}, {"member": "Zr", "note": "Its own record lists a doubt. Its saddle is very loose, or another motion's.", "r²SCAN+rVV10": 0.41, "HSE06-D3(BJ)": 0.31, "rev-vdW-DF2": 0.45, "RPBE": 0.52}], "agreement": {"margin": 0.03, "all methods but RPBE": {"on_each_member's_sign": {"agree": 3, "disagree": 0}, "on_each_pair's_order": {"agree": 2, "disagree": 0, "too_close_to_tell": 1}}, "all methods": {"on_each_member's_sign": {"agree": 3, "disagree": 0}, "on_each_pair's_order": {"agree": 2, "disagree": 0, "too_close_to_tell": 1}}, "HSE06-D3(BJ) against r²SCAN+rVV10": {"on_each_member's_sign": {"agree": 3, "disagree": 0}, "on_each_pair's_order": {"agree": 3, "disagree": 0}, "mean_difference": -0.0767, "mean_absolute_difference_as_percent_of_the_mean_size": 20.7, "mean_absolute_difference_in_changes_between_members_as_percent_of_their_mean_size": 30.0}, "rev-vdW-DF2 against r²SCAN+rVV10": {"on_each_member's_sign": {"agree": 3, "disagree": 0}, "on_each_pair's_order": {"agree": 2, "disagree": 0, "too_close_to_tell": 1}, "mean_difference": 0.0233, "mean_absolute_difference_as_percent_of_the_mean_size": 6.3, "mean_absolute_difference_in_changes_between_members_as_percent_of_their_mean_size": 15.0}, "RPBE against r²SCAN+rVV10": {"on_each_member's_sign": {"agree": 3, "disagree": 0}, "on_each_pair's_order": {"agree": 2, "disagree": 0, "too_close_to_tell": 1}, "mean_difference": 0.0933, "mean_absolute_difference_as_percent_of_the_mean_size": 25.2, "mean_absolute_difference_in_changes_between_members_as_percent_of_their_mean_size": 15.0}}}, {"quantity": "the largest rise on the whole way from the reactants to the products, any desorption included, in eV", "methods_and_checks": ["Plane-wave PAW DFT on slabs in the DFT code, with no zero-point terms. A learned potential proposed the structures, r²SCAN+rVV10 converged them, and any other method is a single point on those. This sort of step missed our check against measurements. Against 2 measured activation energies of water's and methanol's sticking on Si(001), with zero-point terms added, r²SCAN+rVV10 was off by 0.45 eV on average (123% of their mean size), and too low in each. On the same structures the error was 0.27 eV (74%) in HSE06-D3(BJ), 0.33 eV (92%) in rev-vdW-DF2, 0.15 eV (40%) in RPBE. An apparent activation energy of sticking is only a rough measure of the saddle's energy from the gas. No precursor was checked. RPBE has no dispersion term, so can put a state that dispersion binds, as it does a large adsorbed molecule, far too high. The methods' agreement is therefore also counted without it."], "members": [{"member": "Hf", "r²SCAN+rVV10": 0.45, "HSE06-D3(BJ)": 0.36, "rev-vdW-DF2": 0.46, "RPBE": 0.53}, {"member": "Sn", "note": "No saddle was found. Its own record lists a doubt.", "r²SCAN+rVV10": 0.0}, {"member": "Ti", "r²SCAN+rVV10": 0.25, "HSE06-D3(BJ)": 0.21, "rev-vdW-DF2": 0.27, "RPBE": 0.88}, {"member": "Zr", "note": "Its own record lists a doubt. Its saddle is very loose, or another motion's.", "r²SCAN+rVV10": 0.41, "HSE06-D3(BJ)": 0.31, "rev-vdW-DF2": 0.45, "RPBE": 0.52}], "agreement": {"margin": 0.03, "all methods but RPBE": {"on_each_member's_sign": {"agree": 3, "disagree": 0}, "on_each_pair's_order": {"agree": 2, "disagree": 0, "too_close_to_tell": 1}}, "all methods": {"on_each_member's_sign": {"agree": 3, "disagree": 0}, "on_each_pair's_order": {"agree": 0, "disagree": 2, "too_close_to_tell": 1}}, "HSE06-D3(BJ) against r²SCAN+rVV10": {"on_each_member's_sign": {"agree": 3, "disagree": 0}, "on_each_pair's_order": {"agree": 3, "disagree": 0}, "mean_difference": -0.0767, "mean_absolute_difference_as_percent_of_the_mean_size": 20.7, "mean_absolute_difference_in_changes_between_members_as_percent_of_their_mean_size": 30.0}, "rev-vdW-DF2 against r²SCAN+rVV10": {"on_each_member's_sign": {"agree": 3, "disagree": 0}, "on_each_pair's_order": {"agree": 2, "disagree": 0, "too_close_to_tell": 1}, "mean_difference": 0.0233, "mean_absolute_difference_as_percent_of_the_mean_size": 6.3, "mean_absolute_difference_in_changes_between_members_as_percent_of_their_mean_size": 15.0}, "RPBE against r²SCAN+rVV10": {"on_each_member's_sign": {"agree": 3, "disagree": 0}, "on_each_pair's_order": {"agree": 0, "disagree": 2, "too_close_to_tell": 1}, "mean_difference": 0.273, "mean_absolute_difference_as_percent_of_the_mean_size": 73.9, "mean_absolute_difference_in_changes_between_members_as_percent_of_their_mean_size": 275.0}}}, {"quantity": "the saddle's energy from the gas, in eV", "methods_and_checks": ["Plane-wave PAW DFT on slabs in the DFT code, with no zero-point terms. A learned potential proposed the structures, r²SCAN+rVV10 converged them, and any other method is a single point on those. This sort of step missed our check against measurements. Against 2 measured activation energies of water's and methanol's sticking on Si(001), with zero-point terms added, r²SCAN+rVV10 was off by 0.45 eV on average (123% of their mean size), and too low in each. On the same structures the error was 0.27 eV (74%) in HSE06-D3(BJ), 0.33 eV (92%) in rev-vdW-DF2, 0.15 eV (40%) in RPBE. An apparent activation energy of sticking is only a rough measure of the saddle's energy from the gas. No precursor was checked. RPBE has no dispersion term, so can put a state that dispersion binds, as it does a large adsorbed molecule, far too high. The methods' agreement is therefore also counted without it."], "members": [{"member": "Hf", "r²SCAN+rVV10": -2.5, "HSE06-D3(BJ)": -2.61, "rev-vdW-DF2": -1.79, "RPBE": 0.51}, {"member": "Sn", "note": "A path with no barrier was found."}, {"member": "Ti", "r²SCAN+rVV10": -2.01, "HSE06-D3(BJ)": -2.03, "rev-vdW-DF2": -1.35, "RPBE": 0.88}, {"member": "Zr", "note": "Its own record lists a doubt. Its saddle is very loose, or another motion's.", "r²SCAN+rVV10": -2.71, "HSE06-D3(BJ)": -2.79, "rev-vdW-DF2": -1.95, "RPBE": 0.36}], "agreement": {"margin": 0.03, "all methods but RPBE": {"on_each_member's_sign": {"agree": 3, "disagree": 0}, "on_each_pair's_order": {"agree": 3, "disagree": 0}}, "all methods": {"on_each_member's_sign": {"agree": 0, "disagree": 3}, "on_each_pair's_order": {"agree": 3, "disagree": 0}}, "HSE06-D3(BJ) against r²SCAN+rVV10": {"on_each_member's_sign": {"agree": 3, "disagree": 0}, "on_each_pair's_order": {"agree": 3, "disagree": 0}, "mean_difference": -0.07, "mean_absolute_difference_as_percent_of_the_mean_size": 2.9, "mean_absolute_difference_in_changes_between_members_as_percent_of_their_mean_size": 12.9}, "rev-vdW-DF2 against r²SCAN+rVV10": {"on_each_member's_sign": {"agree": 3, "disagree": 0}, "on_each_pair's_order": {"agree": 3, "disagree": 0}, "mean_difference": 0.71, "mean_absolute_difference_as_percent_of_the_mean_size": 29.5, "mean_absolute_difference_in_changes_between_members_as_percent_of_their_mean_size": 14.3}, "RPBE against r²SCAN+rVV10": {"on_each_member's_sign": {"agree": 0, "disagree": 3}, "on_each_pair's_order": {"agree": 3, "disagree": 0}, "mean_difference": 2.99, "mean_absolute_difference_as_percent_of_the_mean_size": 124.2, "mean_absolute_difference_in_changes_between_members_as_percent_of_their_mean_size": 25.7}}}, {"quantity": "the adsorption energy, in eV", "methods_and_checks": ["Plane-wave PAW DFT on slabs in the DFT code, with no zero-point terms. A learned potential proposed the structures, r²SCAN+rVV10 converged them, and any other method is a single point on those. This sort of step missed our check against measurements. Against 2 measured activation energies of water's and methanol's sticking on Si(001), with zero-point terms added, r²SCAN+rVV10 was off by 0.45 eV on average (123% of their mean size), and too low in each. On the same structures the error was 0.27 eV (74%) in HSE06-D3(BJ), 0.33 eV (92%) in rev-vdW-DF2, 0.15 eV (40%) in RPBE. An apparent activation energy of sticking is only a rough measure of the saddle's energy from the gas. No precursor was checked. RPBE has no dispersion term, so can put a state that dispersion binds, as it does a large adsorbed molecule, far too high. The methods' agreement is therefore also counted without it."], "members": [{"member": "Hf", "r²SCAN+rVV10": -2.95, "HSE06-D3(BJ)": -2.97, "rev-vdW-DF2": -2.25, "RPBE": -0.02}, {"member": "Ti", "r²SCAN+rVV10": -2.26, "HSE06-D3(BJ)": -2.24, "rev-vdW-DF2": -1.63, "RPBE": 0.54}, {"member": "Zr", "note": "Its own record lists a doubt.", "r²SCAN+rVV10": -3.12, "HSE06-D3(BJ)": -3.1, "rev-vdW-DF2": -2.41, "RPBE": -0.16}], "agreement": {"margin": 0.03, "all methods but RPBE": {"on_each_member's_sign": {"agree": 3, "disagree": 0}, "on_each_pair's_order": {"agree": 3, "disagree": 0}}, "all methods": {"on_each_member's_sign": {"agree": 1, "disagree": 1, "too_close_to_tell": 1}, "on_each_pair's_order": {"agree": 3, "disagree": 0}}, "HSE06-D3(BJ) against r²SCAN+rVV10": {"on_each_member's_sign": {"agree": 3, "disagree": 0}, "on_each_pair's_order": {"agree": 3, "disagree": 0}, "mean_difference": 0.00667, "mean_absolute_difference_as_percent_of_the_mean_size": 0.7, "mean_absolute_difference_in_changes_between_members_as_percent_of_their_mean_size": 4.7}, "rev-vdW-DF2 against r²SCAN+rVV10": {"on_each_member's_sign": {"agree": 3, "disagree": 0}, "on_each_pair's_order": {"agree": 3, "disagree": 0}, "mean_difference": 0.68, "mean_absolute_difference_as_percent_of_the_mean_size": 24.5, "mean_absolute_difference_in_changes_between_members_as_percent_of_their_mean_size": 9.3}, "RPBE against r²SCAN+rVV10": {"on_each_member's_sign": {"agree": 1, "disagree": 1, "too_close_to_tell": 1}, "on_each_pair's_order": {"agree": 3, "disagree": 0}, "mean_difference": 2.9, "mean_absolute_difference_as_percent_of_the_mean_size": 104.3, "mean_absolute_difference_in_changes_between_members_as_percent_of_their_mean_size": 18.6}}}, {"quantity": "the reaction energy, in eV", "methods_and_checks": ["Plane-wave PAW DFT on slabs in the DFT code, with no zero-point terms. A learned potential proposed the structures, r²SCAN+rVV10 converged them, and any other method is a single point on those. This sort of step missed our check against measurements. Against 2 measured activation energies of water's and methanol's sticking on Si(001), with zero-point terms added, r²SCAN+rVV10 was off by 0.45 eV on average (123% of their mean size), and too low in each. On the same structures the error was 0.27 eV (74%) in HSE06-D3(BJ), 0.33 eV (92%) in rev-vdW-DF2, 0.15 eV (40%) in RPBE. An apparent activation energy of sticking is only a rough measure of the saddle's energy from the gas. No precursor was checked. RPBE has no dispersion term, so can put a state that dispersion binds, as it does a large adsorbed molecule, far too high. The methods' agreement is therefore also counted without it."], "members": [{"member": "Hf", "r²SCAN+rVV10": -2.65, "HSE06-D3(BJ)": -2.83, "rev-vdW-DF2": -1.93, "RPBE": 0.37}, {"member": "Sn", "note": "Its own record lists a doubt.", "r²SCAN+rVV10": -4.21, "HSE06-D3(BJ)": -4.27, "rev-vdW-DF2": -3.63, "RPBE": -1.53}, {"member": "Ti", "r²SCAN+rVV10": -2.46, "HSE06-D3(BJ)": -2.6, "rev-vdW-DF2": -1.76, "RPBE": 0.51}, {"member": "Zr", "note": "Its own record lists a doubt.", "r²SCAN+rVV10": -2.9, "HSE06-D3(BJ)": -3.06, "rev-vdW-DF2": -2.15, "RPBE": 0.19}], "agreement": {"margin": 0.03, "all methods but RPBE": {"on_each_member's_sign": {"agree": 4, "disagree": 0}, "on_each_pair's_order": {"agree": 6, "disagree": 0}}, "all methods": {"on_each_member's_sign": {"agree": 1, "disagree": 3}, "on_each_pair's_order": {"agree": 6, "disagree": 0}}, "HSE06-D3(BJ) against r²SCAN+rVV10": {"on_each_member's_sign": {"agree": 4, "disagree": 0}, "on_each_pair's_order": {"agree": 6, "disagree": 0}, "mean_difference": -0.135, "mean_absolute_difference_as_percent_of_the_mean_size": 4.4, "mean_absolute_difference_in_changes_between_members_as_percent_of_their_mean_size": 6.9}, "rev-vdW-DF2 against r²SCAN+rVV10": {"on_each_member's_sign": {"agree": 4, "disagree": 0}, "on_each_pair's_order": {"agree": 6, "disagree": 0}, "mean_difference": 0.688, "mean_absolute_difference_as_percent_of_the_mean_size": 22.5, "mean_absolute_difference_in_changes_between_members_as_percent_of_their_mean_size": 9.6}, "RPBE against r²SCAN+rVV10": {"on_each_member's_sign": {"agree": 1, "disagree": 3}, "on_each_pair's_order": {"agree": 6, "disagree": 0}, "mean_difference": 2.94, "mean_absolute_difference_as_percent_of_the_mean_size": 96.2, "mean_absolute_difference_in_changes_between_members_as_percent_of_their_mean_size": 23.3}}}]}